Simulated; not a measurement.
{"material": "amorphous Ta₅₂Ba₁₉La₁₇Ge₁₂ oxide", "nominal_atomic_percent": {"Ba": 6.37, "Ge": 4.02, "La": 5.7, "O": 66.5, "Ta": 17.42}, "how_its_cells_were_made": "The learned potential PET-MAD-S 1.6 cooled 6 melts of about 102 atoms (starting temperature 4100 to 4500 K) at 91 to 99 K/ps, with its pressure corrected to DFT's, to 45% of their starting temperature, and then to 300 K in a few ps. VASP, in r²SCAN+rVV10 without spin, then relaxed each glass's atoms and volume at 0 K. Springs kept the hot anions from pairing. So fast a quench leaves more disorder than a real glass has, and the composition may really crystallise or unmix.", "cell": "Number 1 of 6. One cell's values scatter about the glass's.", "atoms_in_the_cell": {"Ba": 6, "Ge": 4, "La": 6, "O": 68, "Ta": 18}, "structure": {"method": "A learned potential's quench, last relaxed in r²SCAN+rVV10 by our DFT code.", "cubic_cell_side_angstrom": 11.473, "positions_angstrom": {"Ba": [[6.11, 10.17, 10.03], [3.6, 9.41, 2.22], [3.42, 5.18, 11.38], [8.06, 9.91, 2.13], [10.82, 6.06, 1.94], [3.91, 0.9, 7.87]], "Ge": [[6.21, 3.95, 1.52], [3.57, 8.17, 5.73], [1.91, 10.83, 5.66], [6.62, 7.03, 1.52]], "La": [[4.98, 3.88, 5.51], [9.73, 1.88, 2.56], [11.2, 3.78, 5.46], [0.82, 9.3, 11.28], [10.39, 5.52, 8.91], [11.09, 9.22, 7.73]], "O": [[8.31, 1.92, 7.13], [3.35, 3.78, 7.35], [8.0, 7.01, 9.03], [6.52, 5.37, 7.2], [10.08, 8.46, 0.74], [4.94, 1.38, 10.32], [3.08, 6.09, 9.12], [10.66, 1.91, 9.94], [10.05, 7.41, 6.77], [8.03, 6.4, 2.39], [5.1, 2.57, 1.73], [2.49, 1.15, 5.65], [0.71, 2.37, 3.63], [9.96, 1.53, 4.96], [7.51, 11.43, 5.41], [9.45, 0.37, 0.57], [8.74, 9.86, 10.14], [8.08, 3.75, 9.2], [0.95, 8.99, 2.22], [9.48, 4.52, 6.99], [4.7, 1.88, 4.4], [5.32, 8.09, 5.9], [0.71, 4.5, 10.37], [5.95, 2.81, 8.01], [3.47, 9.97, 5.78], [2.26, 5.96, 2.03], [1.29, 11.17, 7.36], [9.76, 10.05, 5.79], [2.94, 7.68, 4.16], [2.79, 7.61, 7.18], [6.18, 3.63, 11.16], [9.68, 4.25, 3.67], [7.4, 3.74, 5.3], [7.59, 8.62, 6.85], [1.43, 8.65, 9.14], [10.56, 7.8, 9.58], [0.71, 5.69, 4.31], [9.46, 5.98, 11.13], [7.26, 7.98, 0.13], [5.29, 7.74, 8.81], [8.21, 6.37, 4.98], [5.7, 5.63, 0.99], [10.26, 8.2, 3.86], [7.88, 3.69, 2.01], [5.39, 10.72, 3.98], [3.5, 5.75, 5.64], [2.91, 3.81, 3.99], [1.52, 11.16, 3.93], [7.36, 1.05, 2.86], [0.08, 2.33, 7.23], [7.72, 0.99, 9.91], [3.26, 0.98, 2.41], [5.75, 8.24, 2.32], [3.13, 8.12, 11.11], [0.84, 9.36, 5.49], [5.24, 11.44, 1.23], [9.95, 0.09, 7.98], [0.8, 5.22, 7.31], [11.22, 2.89, 1.02], [7.58, 9.04, 4.45], [2.53, 2.64, 0.28], [5.97, 4.66, 3.35], [2.68, 11.2, 0.06], [3.81, 9.98, 9.03], [1.71, 1.68, 9.48], [10.36, 10.96, 2.99], [11.32, 10.9, 9.92], [5.86, 10.69, 7.24]], "Ta": [[9.47, 0.12, 10.26], [9.02, 8.08, 5.34], [9.12, 0.42, 6.15], [0.04, 9.71, 3.65], [2.44, 5.76, 3.84], [6.7, 7.18, 7.76], [7.84, 3.71, 7.23], [9.08, 7.75, 10.8], [6.21, 9.94, 5.6], [0.72, 2.78, 10.95], [2.45, 1.86, 3.88], [7.89, 4.91, 3.75], [3.25, 8.25, 9.23], [3.77, 1.12, 0.4], [0.3, 1.01, 8.42], [5.55, 0.92, 2.96], [6.64, 2.55, 9.75], [2.62, 5.47, 7.41]]}}, "density": {"method": "The volume that VASP's r²SCAN+rVV10 gave after the learned potential's quench.", "known_error": "It was 4% from the measured density (root mean square) in 45 oxide glasses and dense films.", "g_per_cm3": 6.92}, "thermal_conductivity": {"method": "Calculated by the harmonic theory of Allen and Feldman, in r²SCAN+rVV10 without spin, by our plane-wave PAW DFT code. That relaxed the cell's atoms again at its volume, to 0.003 eV/Å, and found its force constants by perturbation theory, at 500 eV and Γ. They were interpolated to 4×4×4 wavevectors, with the long-ranged forces of the Born charges. A mode's diffusivity sums its couplings to the others by the heat flux, and we gave that sum's delta function a Gaussian's standard deviation of 0.96 meV, which is four spacings of the lower half of the modes. The modes have Bose–Einstein statistics, and the structure is frozen at every temperature. Anharmonicity, the long free paths of sound waves, any electrons' heat and a film's interfaces are left out.", "known_error": "It usually reads low, and it failed its check on films. For about 55 bulk oxide glasses at room temperature, it gave a median 0.8 of the measured value, and 0.65 to 1.1 for eight in ten. About a quarter of those were measured as diffusivities, which we multiplied by our own heat capacities. For 19 oxide and nitride films the median was 0.8 too, but that range was 0.5 to 1.6, and it predicted the changes between one laboratory's films no better than assuming none. In–Zn and In–Ga–Zn oxides read 0.45 to 0.75, and no oxide of Hf or Zr could be checked. Other temperatures are nearly unchecked, and the cold values can be much lower still, as Si₃N₄'s was at 100 K.", "at_300_k_w_per_m_k": 0.604, "along_x_y_and_z_at_300_k_w_per_m_k": [0.609, 0.593, 0.609], "by_temperature_w_per_m_k": {"100 K": 0.345, "150 K": 0.445, "200 K": 0.515, "250 K": 0.566, "300 K": 0.604, "400 K": 0.652, "500 K": 0.68, "600 K": 0.698}}, "dielectric_response": {"method": "Perturbation theory in r²SCAN+rVV10 by our DFT code, on a shifted 2×2×2 mesh, with the ions' part from the harmonic modes at Γ. One soft mode can dominate that part in a cell.", "known_error": "These weren't themselves checked against measurements. In 356 oxide cells both constants were a median 2% above those of a method in VASP, whose static constant erred by about 25% against measured oxides. That one was 1.6 to 1.8 times too high for five of nine films with much La or Zr, and only 0.4 to 0.6 of the four highest measured constants, those of Nb₂O₅, SrTa₂O₆, LaLuO₃ and a bismuth borate.", "electronic_dielectric_constant": 3.89, "static_dielectric_constant": 18.0, "mean_born_charges_e": {"Ba": 2.89, "Ge": 3.7, "La": 4.45, "O": -2.3, "Ta": 5.43}}, "run_times": ["r²SCAN+rVV10 relaxation, perturbation theory with a field and Allen–Feldman sums in our DFT code (102 atoms): 801 s on 16 vCPUs (AMD EPYC)."]}